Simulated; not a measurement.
{"formula": "Ta3SBr7", "space_group": "Cm", "property": "refractive index and optical absorption", "method": {"name": "r²SCAN+rVV10 by independent particles, moved to HSE06's gap, without excitons, local fields, phonons or spin–orbit coupling", "program": "dft", "known_error": "In our tests on 54 crystals with direct gaps over 1.2 eV, it missed the refractive index measured below the gap by 3% on average, while Abbe numbers were about a quarter too high, and absorption near the edge was often only half the measured."}, "notes": ["Local fields would lower the index and the absorption most for light polarised perpendicular to its layers. In our tests on four layered semiconductors, that index less the one within the layers was 0.2 to 0.6 too high, so a large birefringence may be half the real one, and a small one many times too small or of the wrong sign.", "The onsets share the error of HSE06's gap. We have no test on such crystals, and in our tests on other compounds of early transition metals HSE06 was usually wider than the measured gap, mostly an edge of absorption, by 0.4 to 1.0 eV.", "Coordinates of k are in the reciprocal axes of the conventional cell."], "caution": "Some of these results are doubtful; see the notes after them.", "structure": {"cell": {"a": 12.271, "b": 7.081, "c": 8.775, "beta": 133.88}, "sites": [["Ta", "2a", 0, 0, 0], ["Ta", "4b", 0.2015, 0.2007, 0.0014], ["S", "2a", -0.0016, 0, 0.7253], ["Br", "2a", 0.4367, 0, 0.2709], ["Br", "2a", 0.5209, 0, 0.7766], ["Br", "2a", 0.91, 0, 0.2203], ["Br", "4b", 0.1819, 0.2534, 0.2686], ["Br", "4b", 0.2736, 0.2463, 0.7758]], "relaxed_in": "r²SCAN+rVV10", "starting_structure": "a calculated one from the Materials Project"}, "values": {"refractive_index_at_long_wavelengths": 2.59, "electronic_permittivity": 6.68, "refractive_index_at_589_nm": 2.21, "refractive_index_at_589_nm_by_polarisation": {"at 19° from a": 2.08, "along b": 2.19, "at 25° from c": 2.36}, "birefringence_at_long_wavelengths": 0.382, "birefringence_at_589_nm": 0.286, "abbe_number": null, "onset_of_direct_absorption_at_1_per_μm_eV": 1.61, "onset_above_band_gap_eV": 0.02, "onset_of_direct_absorption_at_10_per_μm_eV": 1.71, "direct_absorption_at_589_nm_per_μm": 0.72, "efficiency_of_an_ideal_solar_cell_0.5_μm_thick_by_direct_absorption_percent": 23.1}, "ground_state": {"method": "r²SCAN+rVV10", "program": "dft", "energy_above_hull_meV_per_atom": 0, "magnetic_order": "none"}, "notes_on_the_results": {"notes": ["Every transition is moved up by 0.59 eV, which makes the least direct gap 1.60 eV, as in HSE06. That is also its band gap, to within 0.02 eV.", "The transition across r²SCAN+rVV10's least direct gap, at the zone-boundary point k = (1, 0, −0.5), is weak: its Kane energy 2|p|²/m is 0.17 eV, as a mean over polarisations. The first transition at that point whose mean Kane energy is 1 eV or more lies 2.54 eV higher.", "The polarisations' onsets lie close together: their spread, from where one reaches 1 per μm to where all do, is 0.08 eV.", "Up to 9 eV, the mean ε₂, smoothed, has 6 peaks, of which the lowest in energy and the most prominent are 4.5 at 1.8 eV, 4.6 at 3.6 eV, 8.2 at 4.4 eV and 8.2 at 7.6 eV.", "Light of 589 nm lies above the direct gap, so the index there is the real part of a complex one, which we haven't tested and which can change fast with the wavelength. The mean index rises by 0.2436 from 656 to 486 nm, for an Abbe number of 5.0, which doesn't count, since the crystal absorbs at or near those wavelengths.", "Sunlight (AM1.5G) offers 26.0 mA/cm² above the band gap of 1.58 eV, of which a film 500 nm thick on a mirror, with no reflection at its front, absorbs 19.6. With only the radiative loss of a perfect absorber with that gap, a film's efficiency would be 23.1%.", "The remaining notes are on the crystal's structure and ground state.", "At its size, the gap in r²SCAN+rVV10 is typically 20 to 40% too narrow, by our tests, and can be under half the real one."]}, "run_times": {"this_property": ["HSE06 single point with band energies (11 atoms, 4×4×4 k-mesh, bands at 3 k-points): 26 s on 16 vCPUs (AMD EPYC).", "r²SCAN+rVV10 single point with independent-particle optics, 2 runs (11 atoms, 4×4×4 k-mesh): 43 s (1 k-point for the optics, 32 empty bands) and 13 min (66 empty bands) on 4 vCPUs (AMD EPYC).", "Together these used 61 vCPU-minutes."]}}